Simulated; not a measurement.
{"formula": "Ca12P6N", "space_group": "R-3", "property": "electric field gradients and quadrupole couplings", "method": {"name": "r²SCAN+rVV10", "program": "dft", "known_error": "These runs use the DFT code's usual PAW data, as the ground state did."}, "notes": ["The gradients are for atoms at rest. Vzz is the tensor's principal value of largest size. A coupling is the size of eQVzz/h, for the isotope's tabulated quadrupole moment Q (Stone, IAEA, INDC(NDS)-0833, 2021). A site's number counts its element's sites in the structure's order.", "The gradients are those of the magnetic state, whose order, uneven filling of the orbitals or slight distortion can give a site a gradient or an asymmetry that the structure's symmetry forbids. Where it makes a site's atoms differ, the largest is given. An NQR line leaves out the hyperfine field of that order, which would split it."], "caution": "Some of these results are doubtful; see the notes after them.", "values": {"sites": {"Ca1": {"Vzz_1e21_V_per_m2": 1.73, "asymmetry": 0.78, "isotope": "43Ca", "quadrupole_coupling_size_MHz": 1.7, "highest_NQR_line_MHz": 0.341}, "Ca2": {"Vzz_1e21_V_per_m2": -3.16, "asymmetry": 0.24, "isotope": "43Ca", "quadrupole_coupling_size_MHz": 3.11, "highest_NQR_line_MHz": 0.663}, "P": {"Vzz_1e21_V_per_m2": -1.92, "asymmetry": 0.35}, "N": {"Vzz_1e21_V_per_m2": 1.3, "asymmetry": 0.0, "Vzz_axis": "along c", "isotope": "14N", "quadrupole_coupling_size_MHz": 0.641, "highest_NQR_line_MHz": 0.481}}}, "structure": {"cell": {"a": 12.228, "c": 11.702}, "sites": [["Ca", "18f", 0.0366, 0.2199, 0.402], ["Ca", "18f", 0.0452, 0.1953, 0.8933], ["P", "18f", 0.0534, 0.2663, 0.6567], ["N", "3a", 0, 0, 0]], "relaxed_in": "r²SCAN+rVV10", "starting_structure": "a calculated one from the Alexandria database"}, "ground_state": {"method": "r²SCAN+rVV10", "program": "dft", "energy_above_hull_meV_per_atom": 88, "magnetic_order": "ferromagnetic", "kind_of_order_is_decided_in_this_method": false}, "notes_on_the_results": {"notes": ["By Löwdin's projections in the DFT code, N's p orbital along the axis of Vzz holds 1.44 electrons, and the two across it 1.47 each on average. These counts move charge from anions to cations, so they compare only between sites with like neighbours, and to about 0.03 electron. In our tests an imbalance of under 0.2 electron followed the gradient poorly.", "At Ca1, Ca2 and P, a coarser mesh of k-points may change the gradient by up to a quarter, or by 0.04 × 10²¹ V/m² where it is small.", "The remaining notes are on the crystal's structure and ground state.", "The magnetic order is undecided, since the lowest states are too close to rank with confidence. DFT often gives a metal weak moments that the real one lacks, so this one's may not be real."]}, "run_times": {"this_property": ["r²SCAN+rVV10 single point with electric field gradients (19 atoms, 432 k-points, spin-polarised): 47 s on 16 vCPUs (Intel Xeon).", "r²SCAN+rVV10 single point with electric field gradients on a coarser k-mesh as a check (19 atoms, 160 k-points, spin-polarised): 2.1 min on 4 vCPUs (Intel Xeon).", "r²SCAN+rVV10 single point, 2 runs (19 atoms, 160 k-points, spin-polarised): 43 to 83 s each on 16 vCPUs (AMD EPYC).", "Together these used 54 vCPU-minutes."]}}